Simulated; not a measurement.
{"formula": "FeBr2", "space_group": "P-3m1", "property": "the electronic and static permittivities, Born charges and optical vibrations at Γ", "method": {"name": "the dielectric response, starting from the crystal as relaxed in HSE06", "program": "Our DFT code for the ground state", "in_general": "Perturbation theory gives the electronic permittivity and, except in most magnets, the Born charges. Where it can't take the ground state's functional, another stands in. Harmonic vibrations give the ions' part. Against measurements, r²SCAN's electronic permittivity was typically 5% off (HSE06's 2%), at worst 31% high or 66% low, and the top frequency 3%. Across 120 crystals, r²SCAN's static permittivity was typically 4% off below 20, and 21% above. Our DFT code gives the electrons' response and force constants. A repeat uses VASP. Our own scripts take slopes where runs give only forces or Berry phases, impose symmetry and sum rules, find the modes, and apply Gonze and Lee's formulas."}, "structure": {"cell": {"a": 3.795, "c": 7.071}, "sites": [["Fe", "1a", 0, 0, 0], ["Br", "2d", "1/3", "2/3", 0.2091]], "relaxed_in": "HSE06", "starting_structure": "a measured one from the Crystallography Open Database"}, "values": {"electronic_permittivity": null, "static_permittivity": null, "refractive_index": null, "birefringence": null, "lowest_optical_vibration_at_Γ_in_cm⁻¹": null, "highest_vibration_at_Γ_without_the_longitudinal_shift_in_cm⁻¹": null, "highest_vibration_at_Γ_with_the_longitudinal_shift_in_cm⁻¹": null}, "notes_on_the_results": {"notes": ["Permittivity: no result. Its electrons found their state only from a start with a U, so the response's own runs could settle in another."]}}